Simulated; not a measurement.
{"material": "amorphous La₂Si₂O₇", "defect": "holes trapped by the film itself, singly and as a closed-shell pair", "method": "These results are calculated by density functional theory, in the hybrid HSE06 unless a key names another functional. The film is modelled by 6 periodic cells, with no surface, which were chosen from 8 for a low energy, a wide gap and few dangling bonds. First the learned potential PET-MAD-S 1.6 quenched them from the melt at about 70 K/ps, with springs to keep hot anions from pairing. r²SCAN then aged each by keeping whichever of over 100 local disturbances lowered it, and r²SCAN+rVV10 relaxed it to zero stress. Plain r²SCAN then relaxed its atoms once more. Each site is one cell, with the deepest trap that was found in it at each charge. A pair can lie elsewhere than a single carrier, or switch several bonds, so U needn't be one trap's. Our plane-wave PAW DFT code relaxed each charge at fixed volume and spin, first in r²SCAN (500 eV) from distorted starts and from the neighbouring charges' structures, and then in HSE06 (450 eV) from the best of those, at Γ. Spin–orbit coupling and zero-point motion are left out. Charged cells have Kumagai and Oba's correction, and vertical levels that of Gake et al., both in our own code, with the film's dielectric constants from perturbation theory in r²SCAN, at Γ in one to three of its cells.", "known_error": "In our tests, mostly on vacancies, H and main-group guests in oxides and nitrides, a site's thermodynamic level in HSE06 moved by 0.05 eV in VASP at the same structures (root mean square), by 0.2 in a cell four times as large, and by 0.2 with 60% more starts, which moved a mean of six sites by 0.1. Most hardly moved, and a few by 1 eV or more. Those starts moved HSE06's vertical levels by 0.4 eV, and formation energies in both HSE06 and r²SCAN by 0.2, apart from two sites in Si₃N₄. Where we compared them, HSE06's gaps of such cells lay from about 1.5 eV under measured ones (SiO₂ and AlN) to about 1 over (Nb₂O₅), so whether a level near an edge is in a real film's gap isn't settled.", "check_against_measurements": "In HSE06, eleven vertical levels in amorphous oxides were 0.9 eV from measured absorption, photoemission and detrapping energies (root mean square), which misses our bar of 0.6, though an absorption also has the attraction that these leave out. The error in a change was 1.2 eV, against 2.1 for predicting none. HSE06's thermodynamic levels in two silicate glasses failed against redox potentials in melts: under 80% of pairs were in order, and changes were worse than predicting none. A melt compensates each charge and these cells don't, and the errors follow the defect's charge, by about 1 eV for each unit.", "definitions": "A level is the Fermi level at which two relaxed charges are equal in energy, whatever barrier lies between them. A vertical level keeps the atoms of its first charge, and has no attraction between electron and hole. Each method's edges are its own highest filled and lowest empty levels of the same cell with nothing added. They can be tail states, and they and the film's own traps can lie on the miscoordinated atoms that a fast quench leaves. U is the level at which a charge gains an electron less that at which it loses one. A carrier counts as spread if under about half of it lies in a sphere of 15 atoms' volume. So small a cell can't hold a shallow, hydrogen-like state. A state with no unpaired electron is spin-restricted. Each method has its own state of each charge, which is the lowest that it found, except that one with a spread carrier has to be 0.7 eV lower to count. Charges that weren't tried can be lower, as the film itself can trap further carriers. A bond is any contact within 0.45 Å of the covalent radii's sum that no third atom bridges at over 80°. An atom's spin or share is that in its Voronoi cell.", "charges_tried": ["+2", "+1", "0"], "site": "2 of 6", "the_host_cells_atoms_by_number_of_bonds_in_r2scan": {"La": {"6": 3, "7": 6, "8": 11}, "O": {"2": 3, "3": 46, "4": 21}, "Si": {"4": 20}}, "structure_before_relaxing_made_from_the_r2scan_host": {"lattice_angstrom": [[11.827, -0.189, -0.436], [-0.199, 11.083, 0.387], [-0.418, 0.364, 11.994]], "positions_angstrom": {"La1": [1.03, 6.84, 3.81], "La2": [10.43, 5.67, 6.01], "La3": [8.43, 5.66, 9.57], "La4": [3.99, 1.27, 1.88], "La5": [2.91, 9.39, 6.31], "La6": [5.82, 4.3, 0.14], "La7": [7.05, 10.59, 5.03], "La8": [8.84, 6.11, 2.24], "La9": [1.8, 6.75, 9.69], "La10": [2.69, 10.22, 9.88], "La11": [7.77, 9.98, 1.3], "La12": [11.55, 1.12, 1.29], "La13": [2.99, 3.25, 8.86], "La14": [9.23, 2.0, 6.92], "La15": [5.1, 6.84, 8.0], "La16": [2.03, 3.06, 4.61], "La17": [10.99, 10.38, 5.57], "La18": [5.8, 3.87, 4.61], "La19": [10.89, 8.59, 11.68], "La20": [8.29, 9.49, 8.28], "O21": [2.77, 7.09, 5.68], "O22": [8.95, 10.99, 6.29], "O23": [1.11, 5.15, 5.8], "O24": [4.07, 0.0, 7.26], "O25": [2.17, 2.31, 6.85], "O26": [2.13, 4.99, 2.81], "O27": [11.23, 2.18, 9.66], "O28": [1.05, 8.43, 1.99], "O29": [6.11, 4.75, 8.75], "O30": [0.45, 8.97, 9.79], "O31": [10.27, 4.05, 8.0], "O32": [6.45, 2.63, 1.75], "O33": [5.21, 0.39, 9.42], "O34": [1.73, 1.18, 9.04], "O35": [5.89, 10.26, 2.7], "O36": [4.79, 6.58, 1.01], "O37": [1.58, 9.41, 4.34], "O38": [9.56, 0.3, 8.83], "O39": [3.09, 4.09, 12.76], "O40": [-0.1, 6.92, 8.24], "O41": [9.83, 8.36, 1.66], "O42": [7.16, 8.4, 6.33], "O43": [2.78, 8.4, 11.36], "O44": [4.95, 7.71, 3.37], "O45": [5.21, 2.36, 7.78], "O46": [7.23, 3.42, 6.64], "O47": [10.95, 10.37, 3.06], "O48": [11.35, 2.41, 3.29], "O49": [6.78, 0.2, 7.2], "O50": [1.0, 4.36, 9.55], "O51": [6.89, 7.72, 9.32], "O52": [4.47, 0.16, -0.29], "O53": [9.88, 7.75, 9.54], "O54": [4.22, 6.35, 10.51], "O55": [8.41, 6.4, 4.69], "O56": [9.17, 1.73, 11.07], "O57": [7.08, 7.73, 1.85], "O58": [10.85, 7.92, 4.13], "O59": [8.65, 9.45, 3.68], "O60": [6.31, 5.38, 2.65], "O61": [6.08, 6.04, 5.99], "O62": [8.91, 3.49, 2.67], "O63": [4.16, 2.32, 3.9], "O64": [11.52, 1.29, 6.61], "O65": [6.67, 1.3, 11.32], "O66": [3.29, 8.36, 8.47], "O67": [7.57, 3.89, 11.29], "O68": [4.69, 9.82, 4.89], "O69": [1.9, 2.44, 2.27], "O70": [10.53, 5.81, 0.51], "O71": [3.0, 5.49, 7.84], "O72": [7.98, 9.22, 11.2], "O73": [10.54, 4.64, 10.42], "O74": [7.57, 2.56, 9.08], "O75": [4.69, 2.82, 10.55], "O76": [8.45, 6.34, 7.27], "O77": [5.42, 8.64, 11.3], "O78": [10.81, 5.09, 3.42], "O79": [3.41, 9.66, 2.52], "O80": [0.43, 6.75, 11.61], "O81": [10.78, 11.03, 11.55], "O82": [7.37, 1.86, 4.06], "O83": [1.22, 10.73, 7.26], "O84": [10.42, 8.93, 7.3], "O85": [7.2, 6.57, 11.58], "O86": [9.87, 3.5, 5.2], "O87": [1.48, 11.13, 2.13], "O88": [0.69, 4.02, 0.8], "O89": [3.65, 4.54, 5.53], "O90": [8.69, 1.0, 1.83], "Si91": [10.1, 8.98, 3.14], "Si92": [1.76, 9.68, 2.75], "Si93": [4.15, 7.63, 11.54], "Si94": [7.51, 6.82, 5.98], "Si95": [6.5, 3.36, 8.05], "Si96": [2.63, 5.58, 6.24], "Si97": [6.91, 8.04, 10.94], "Si98": [-0.56, 5.61, 12.13], "Si99": [1.21, 1.16, 7.49], "Si100": [10.27, 0.93, 10.11], "Si101": [11.28, 3.74, 9.22], "Si102": [10.29, 3.56, 3.65], "Si103": [7.83, 2.18, 2.52], "Si104": [4.75, 9.32, 3.36], "Si105": [7.74, 2.42, 10.74], "Si106": [2.14, 3.92, 1.61], "Si107": [5.8, 6.87, 2.28], "Si108": [11.1, 8.06, 8.48], "Si109": [5.38, 0.68, 7.8], "Si110": [5.1, 1.28, 10.8]}}, "gap_in_hse06_ev": 5.89, "gap_in_r2scan_ev": 4.62, "levels": [{"charges": "+2/+1", "above_valence_edge_in_hse06_ev": 1.34, "below_conduction_edge_in_hse06_ev": 4.55, "above_valence_edge_in_r2scan_ev": 0.41}, {"charges": "+1/0", "above_valence_edge_in_hse06_ev": 0.93, "below_conduction_edge_in_hse06_ev": 4.97, "above_valence_edge_in_r2scan_ev": 0.12}, {"charges": "+2/0", "above_valence_edge_in_hse06_ev": 1.13, "below_conduction_edge_in_hse06_ev": 4.76, "above_valence_edge_in_r2scan_ev": 0.26}], "vertical_levels": [{"from_charge": "+1", "to_charge": "0", "above_valence_edge_in_hse06_ev": 2.71, "below_conduction_edge_in_hse06_ev": 3.18}], "u_by_charge_in_hse06_ev": {"+1": -0.41}, "states_in_hse06": [{"charge": "+2", "unpaired_electrons": 0, "carriers": "bound", "lowest_of_the_charges_tried_at_fermi_levels": "below 1.13 eV", "correction_included_in_hse06_ev": 0.42, "new_bonds_between_anions": ["O47–O59 at 1.46 Å"], "trapped_pairs": [{"what": "two holes, in a new bond", "mainly_on": [{"atom": "O47", "bonds": "O at 1.46, La at 2.45, La at 2.57 Å"}, {"atom": "O59", "bonds": "O at 1.46, Si at 1.70, La at 2.89 Å"}]}], "unpaired_electrons_tried_in_either_method": [0], "starts": {"HSE06": 2, "r²SCAN": 11}, "largest_force_ev_per_angstrom": 0.042, "relaxed_positions_of_atoms_that_moved_over_0.15_angstrom": {"La1": [0.86, 6.79, 3.76], "La2": [10.67, 5.53, 6.14], "La6": [5.64, 4.31, 0.11], "La7": [6.92, 10.71, 5.27], "La8": [8.71, 5.79, 1.76], "La10": [2.53, 10.19, 9.68], "La11": [7.27, 10.11, 1.14], "La12": [11.3, 1.09, 1.36], "La20": [8.35, 9.61, 8.42], "O26": [1.96, 4.95, 2.84], "O27": [11.42, 2.15, 9.78], "O30": [0.41, 8.95, 9.97], "O31": [10.58, 3.85, 7.87], "O33": [4.98, 0.34, 9.54], "O35": [5.91, 10.22, 3.02], "O37": [1.25, 9.47, 4.48], "O38": [9.55, 0.49, 8.89], "O41": [10.05, 7.59, 2.32], "O42": [7.27, 8.51, 6.48], "O44": [4.81, 7.71, 3.25], "O45": [5.31, 2.32, 8.0], "O46": [7.14, 3.36, 6.53], "O47": [10.32, 10.25, 3.27], "O49": [6.77, 0.17, 7.4], "O50": [1.16, 4.35, 9.58], "O52": [5.2, 0.06, 0.15], "O55": [8.43, 7.08, 4.49], "O56": [9.31, 1.97, 11.1], "O58": [10.91, 7.73, 4.83], "O59": [9.14, 9.57, 3.81], "O61": [6.25, 6.16, 5.86], "O65": [6.83, 1.39, 10.96], "O68": [4.78, 9.53, 5.15], "O70": [10.41, 5.79, 0.19], "O72": [8.03, 9.18, 11.36], "O73": [10.63, 4.66, 10.23], "O74": [7.81, 2.88, 9.01], "O75": [4.49, 2.71, 10.73], "O76": [8.61, 6.32, 7.1], "O78": [10.68, 5.07, 3.34], "O79": [3.32, 9.9, 2.93], "O83": [1.22, 10.68, 7.4], "O84": [10.43, 9.04, 7.51], "O87": [1.12, 11.06, 2.29], "O90": [8.5, 0.92, 1.74], "Si91": [9.67, 7.96, 3.83], "Si92": [1.64, 9.71, 2.92], "Si94": [7.62, 7.01, 5.98], "Si101": [11.46, 3.66, 9.2], "Si104": [4.71, 9.29, 3.56], "Si105": [7.88, 2.6, 10.66]}}, {"charge": "+1", "unpaired_electrons": 1, "carriers": "bound", "correction_included_in_hse06_ev": 0.13, "atoms_with_most_spin": [{"atom": "O63", "spin": 0.95, "bonds": "La at 2.49, La at 2.60, La at 2.67 Å"}], "other_minima": [{"uncorrected_energy_over_this_in_hse06_ev": 0.19, "unpaired_electrons": 1}, {"uncorrected_energy_over_this_in_hse06_ev": 0.34, "unpaired_electrons": 1}, {"uncorrected_energy_over_this_in_hse06_ev": 0.41, "unpaired_electrons": 1}], "unpaired_electrons_tried_in_either_method": [1], "starts": {"HSE06": 7, "r²SCAN": 9}, "largest_force_ev_per_angstrom": 0.036, "relaxed_positions_of_atoms_that_moved_over_0.15_angstrom": {"La4": [3.91, 1.2, 1.69], "La16": [1.8, 3.13, 4.67], "La18": [5.9, 4.06, 4.71]}}, {"charge": "0", "unpaired_electrons": 0, "lowest_of_the_charges_tried_at_fermi_levels": "above 1.13 eV", "unpaired_electrons_tried_in_either_method": [0], "starts": {"HSE06": 2, "r²SCAN": 3}, "largest_force_ev_per_angstrom": 0.036}]}